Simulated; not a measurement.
{"formula": "RuIr3Ga4", "space_group": "Pmmm", "property": "electric field gradients and quadrupole couplings", "method": {"name": "r²SCAN", "program": "dft", "known_error": "These runs use's own PAW data, which differ from the ground state's."}, "notes": ["The gradients are for atoms at rest. Vzz is the tensor's principal value of largest size. A coupling is the size of eQVzz/h, for the isotope's tabulated quadrupole moment Q (Stone, IAEA, INDC(NDS)-0833, 2021). A site's number counts its element's sites in the structure's order.", "Spin–orbit coupling is left out, which can move the gradients at and beside Ir. In our tests it moved some heavy elements' by next to nothing, and Bi's in Bi₂Se₃ by over half."], "caution": "Some of these results are doubtful; see the notes after them.", "values": {"sites": {"Ru": {"Vzz_1e21_V_per_m2": -4.78, "asymmetry": 0.21, "isotope": "101Ru", "quadrupole_coupling_size_MHz": 53.1, "highest_NQR_line_MHz": 15.8}, "Ir1": {"Vzz_1e21_V_per_m2": -2.52, "asymmetry": 0.69, "Vzz_axis": "along b", "isotope": "191Ir", "quadrupole_coupling_size_MHz": 49.7, "highest_NQR_line_MHz": 26.7}, "Ir2": {"Vzz_1e21_V_per_m2": 5.03, "asymmetry": 0.06, "Vzz_axis": "along a", "isotope": "191Ir", "quadrupole_coupling_size_MHz": 99.3, "highest_NQR_line_MHz": 49.7}, "Ga1": {"Vzz_1e21_V_per_m2": 1.76, "asymmetry": 0.93, "isotope": "69Ga", "quadrupole_coupling_size_MHz": 7.28, "highest_NQR_line_MHz": 4.14}, "Ga2": {"Vzz_1e21_V_per_m2": 0.62, "asymmetry": 0.74, "isotope": "69Ga", "quadrupole_coupling_size_MHz": 2.56, "highest_NQR_line_MHz": 1.39}, "Ga3": {"Vzz_1e21_V_per_m2": 0.38, "asymmetry": 0.43, "isotope": "69Ga", "quadrupole_coupling_size_MHz": 1.58, "highest_NQR_line_MHz": 0.814}}}, "structure": {"cell": {"a": 3.019, "b": 4.257, "c": 8.53}, "sites": [["Ru", "1a", 0, 0, 0], ["Ir", "1c", 0, 0, 0.5], ["Ir", "2r", 0, 0.5, 0.2536], ["Ga", "1f", 0.5, 0.5, 0], ["Ga", "1h", 0.5, 0.5, 0.5], ["Ga", "2s", 0.5, 0, 0.2442]], "relaxed_in": "r²SCAN", "starting_structure": "a calculated one from the Alexandria database"}, "ground_state": {"method": "r²SCAN", "program": "dft", "energy_above_hull_meV_per_atom": 6, "magnetic_order": "none"}, "notes_on_the_results": {"notes": ["By Löwdin's projections in the DFT code, Ir1's d orbitals hold 8.14 electrons, and dxy + dx²−y² − (dxz + dyz)/2 − dz² is 0.00, with z along the axis of Vzz; Ir2's d orbitals hold 8.14 electrons, and dxy + dx²−y² − (dxz + dyz)/2 − dz² is +0.01, with z along the axis of Vzz. These counts move charge from anions to cations, so they compare only between sites with like neighbours, and to about 0.03 electron. A positive imbalance makes Vzz more positive, but uneven p orbitals, which aren't counted, often outweigh it.", "The gradient at Ir1 and Ir2 is less sure than the known error says.", "At Ru, Ga1, Ga2 and Ga3, a coarser mesh of k-points may change the gradient by up to a quarter, or by 0.04 × 10²¹ V/m² where it is small.", "Where the asymmetry is near 1, Vzz's sign and axis say little.", "The remaining notes are on the crystal's structure and ground state.", "The crystal lies 6 meV per atom above another structure of this formula, one built by analogy with a form of Sc₄RuIr₃, in space group I4/mmm."]}, "run_times": {"this_property": ["r²SCAN single point with electric field gradients (8 atoms, 3,528 k-points): 65 s on 4 vCPUs (Intel Xeon).", "r²SCAN single point with electric field gradients on a coarser k-mesh as a check (8 atoms, 1,650 k-points): 70 s on 4 vCPUs (Intel Xeon).", "r²SCAN single point (8 atoms, 800 k-points): 39 s on 4 vCPUs (AMD EPYC).", "Together these used 12 vCPU-minutes."]}}